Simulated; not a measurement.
{"formula": "MgHfZr", "space_group": "I4mm", "property": "electric field gradients and quadrupole couplings", "method": {"name": "r²SCAN", "program": "dft", "known_error": "In our tests on 74 crystals, 83 quadrupole couplings of various elements lay typically 10% from the measured ones, and within 25% four times in five, though small ones can be far off."}, "notes": ["The gradients are for atoms at rest. Vzz is the tensor's principal value of largest size. A coupling is the size of eQVzz/h, for the isotope's tabulated quadrupole moment Q (Stone, IAEA, INDC(NDS)-0833, 2021).", "Spin–orbit coupling is left out, which can move the gradients at and beside Hf. In our tests it moved some heavy elements' by next to nothing, and Bi's in Bi₂Se₃ by over half."], "caution": "Some of these results are doubtful; see the notes after them.", "values": {"sites": {"Mg": {"Vzz_1e21_V_per_m2": -1.67, "asymmetry": 0.0, "Vzz_axis": "along c", "isotope": "25Mg", "quadrupole_coupling_size_MHz": 8.05, "highest_NQR_line_MHz": 2.41}, "Hf": {"Vzz_1e21_V_per_m2": -1.12, "asymmetry": 0.0, "isotope": "177Hf", "quadrupole_coupling_size_MHz": 91.6, "highest_NQR_line_MHz": 19.6}, "Zr": {"Vzz_1e21_V_per_m2": -2.47, "asymmetry": 0.0, "isotope": "91Zr", "quadrupole_coupling_size_MHz": 10.5, "highest_NQR_line_MHz": 3.16}}}, "structure": {"cell": {"a": 3.074, "c": 14.616}, "sites": [["Mg", "2a", 0, 0, 0], ["Hf", "2a", 0, 0, 0.3263], ["Zr", "2a", 0, 0, 0.6776]], "relaxed_in": "r²SCAN", "starting_structure": "a calculated one from the Alexandria database"}, "ground_state": {"method": "r²SCAN", "program": "dft", "energy_above_hull_meV_per_atom": 28, "magnetic_order": "none"}, "notes_on_the_results": {"notes": ["At Hf and Zr, a coarser mesh of k-points may change the gradient by up to a quarter, or by 0.04 × 10²¹ V/m² where it is small."]}, "run_times": {"this_property": ["r²SCAN single point with electric field gradients (3 atoms, 15,552 k-points): 22 s on 16 vCPUs (AMD EPYC).", "r²SCAN single point with electric field gradients (3 atoms, 6,561 k-points): 40 s on 4 vCPUs (Intel Xeon).", "Together these used 8.5 vCPU-minutes."]}}